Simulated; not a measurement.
{"formula": "KSb4F13", "space_group": "I-4", "property": "second-order optical susceptibility", "method": {"name": "r²SCAN perturbation theory to third order, for the electrons at low frequency with the ions held", "program": "The DFT code, with our own scripts for the figures over directions", "known_error": "In our tests on 17 crystals with gaps over 1.5 eV in r²SCAN, a main entry was typically 15% from the one measured with infrared light and at worst 3 times it, in NaNO₂, and small entries were far rougher."}, "notes": ["The response has local fields but no excitons, and keeps r²SCAN's own gap, which is about 5.3 eV on its k-mesh, though a mesh can miss the band edges.", "d is half of χ⁽²⁾, in Voigt's notation with x, y and z along a, b and c. Symmetry, and Kleinman's at low frequency, gives the entries that aren't listed, and all change sign in the inverted crystal.", "A powder's d is Kurtz and Perry's root mean square over orientations, which ignores phase matching. The largest d is a size, without its sign.", "Miller's ratio is the powder's d over the cube of the mean linear susceptibility.", "The values leave out spin–orbit coupling.", "The remaining notes are on the crystal's structure and ground state.", "The gap of a halide in r²SCAN is typically 25 to 35% too narrow, by our tests."], "structure": {"cell": {"a": 9.551, "c": 6.371}, "sites": [["K", "2a", 0, 0, 0], ["Sb", "8g", 0.0241, 0.2979, 0.497], ["F", "2c", 0, 0.5, 0.25], ["F", "8g", 0.0709, 0.8501, 0.6633], ["F", "8g", 0.0846, 0.3675, 0.9032], ["F", "8g", 0.0959, 0.7701, 0.2713]], "relaxed_in": "r²SCAN", "starting_structure": "a calculated one from the Materials Project"}, "values": {"powder_d_pm_per_V": 0.22, "largest_d_with_pump_and_harmonic_polarised_alike_pm_per_V": 0.3, "light_polarised_for_that_d": "at θ = 55° from z and φ = 16° from x", "d_pm_per_V": {"d31": 0.22, "d14": 0.14}, "refractive_indices_for_light_polarised": {"across c": 1.605, "along c": 1.611}, "miller_ratio_pm_per_V": 0.055}, "ground_state": {"method": "r²SCAN", "program": "dft", "energy_above_hull_meV_per_atom": 0, "magnetic_order": "none"}, "run_times": {"this_property": ["r²SCAN DFPT Raman tensors and χ⁽²⁾ with their ground state (18 atoms, 3×3×3 k-mesh, further k-points of its own for the field's response): 36 s on 16 vCPUs (AMD EPYC)."]}}